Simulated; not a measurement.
{"formula": "Hf6IrGa2", "space_group": "P-62m", "property": "plasma frequency and Fermi velocity", "method": {"name": "r²SCAN", "program": "The DFT code and BoltzTraP2 26.3.1", "known_error": "In our tests on 28 metals, its plasma frequencies missed the measured ones by 13% in the median and were mostly too high, most of all in the magnets Fe and FeSn, at 1.7 and 2.6 times the measured."}, "notes": ["BoltzTraP2 interpolated the bands from 132 irreducible k-points. The sums over the Fermi surface are at 300 K, without spin–orbit coupling. The plasma frequency is Drude's, unscreened. All electrons are taken to have one mean free path λ, which isn't calculated. Correlations that make electrons heavier are left out."], "values": {"plasma_frequency_eV": 3.79, "rms_fermi_velocity_1e5_m_per_s": 3.31, "resistivity_times_mean_free_path_1e-16_ohm_m2": 12.7, "lowest_plasma_frequency_eV": 2.32, "highest_plasma_frequency_eV": 5.69, "resistivity_times_mean_free_path_along_best_axis_1e-16_ohm_m2": 6.54, "resistivity_times_mean_free_path_along_worst_axis_1e-16_ohm_m2": 24.1}, "structure": {"cell": {"a": 7.818, "c": 3.362}, "sites": [["Hf", "3f", 0.4, 0, 0], ["Hf", "3g", 0.738, 0, 0.5], ["Ir", "1a", 0, 0, 0], ["Ga", "2d", "1/3", "2/3", 0.5]], "relaxed_in": "r²SCAN", "starting_structure": "a calculated one from the Alexandria database"}, "ground_state": {"method": "r²SCAN", "program": "dft", "energy_above_hull_meV_per_atom": 41, "magnetic_order": "none"}, "notes_on_the_results": {"notes": ["The plasma frequency is 2.32 eV in the ab plane and 5.69 along c, with a root mean square of 3.79. On their own k-mesh, these sums have 0.99 states per eV and atom at the Fermi level.", "The resistivity times λ is 24.1 × 10⁻¹⁶ Ω m² in the ab plane and 6.54 along c, with a harmonic mean of 12.7."]}, "run_times": {"this_property": ["r²SCAN single point with band energies (9 atoms, 300 k-points, bands at 56 k-points): 30 s on 4 vCPUs (AMD EPYC).", "r²SCAN single point with band energies, 2 runs (9 atoms, 300 k-points): 14 s (bands at 132 k-points) and 31 s (bands at 320 k-points) on 16 vCPUs (AMD EPYC).", "BoltzTraP2, band interpolation and Boltzmann transport, 2 runs (9 atoms, 9 bands): 4 s (56 irreducible k-points) and 4 s (132 irreducible k-points) on 4 vCPUs (Intel Xeon).", "Together these used 15 vCPU-minutes."]}}